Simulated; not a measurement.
{"formula": "CsCu2IBrCl", "space_group": "P2_1/m", "property": "refractive index and optical absorption", "method": {"name": "r²SCAN+rVV10 by independent particles, moved to HSE06's gap, without excitons, local fields, phonons or spin–orbit coupling", "program": "dft", "known_error": "In our tests on 54 crystals with direct gaps over 1.2 eV, it missed the refractive index measured below the gap by 3% on average, while Abbe numbers were about a quarter too high, and absorption near the edge was often only half the measured."}, "notes": ["If p, d or f levels of I form a band edge, spin–orbit coupling mixes them, which can brighten a weak or forbidden transition, though not one that parity forbids, and can shrink the spread between polarisations.", "The onsets share the error of HSE06's gap. In our tests on 80 compounds of Cu or Ag, HSE06 missed the measured gap by 0.35 eV on average, and was usually too narrow.", "The remaining notes are on the crystal's structure and ground state.", "r²SCAN+rVV10 puts Cu's and Ag's filled d levels too high, so such a compound's gap is typically 1 to 2 eV too narrow, and can close."], "caution": "Some of these results are doubtful; see the notes after them.", "structure": {"cell": {"a": 7.544, "b": 5.697, "c": 8.375, "beta": 108.65}, "sites": [["Cs", "2e", 0.1379, 0.25, 0.3421], ["Cu", "4f", 0.3889, 0.5177, 0.8511], ["I", "2e", 0.692, 0.25, 0.9081], ["Br", "2e", 0.6368, 0.25, 0.403], ["Cl", "2e", 0.1363, 0.25, 0.761]], "relaxed_in": "r²SCAN+rVV10", "starting_structure": "a calculated one from the Open Quantum Materials Database"}, "values": {"refractive_index_at_long_wavelengths": 1.96, "electronic_permittivity": 3.84, "refractive_index_at_589_nm": 2.02, "refractive_index_at_589_nm_by_polarisation": {"at 38° from a": 1.98, "along b": 2.01, "at 20° from c": 2.05}, "birefringence_at_long_wavelengths": 0.055, "birefringence_at_589_nm": 0.068, "abbe_number": 23, "onset_of_direct_absorption_at_1_per_μm_eV": 3.76, "onset_above_band_gap_eV": 0.33, "onset_of_direct_absorption_at_10_per_μm_eV": 4.56, "direct_absorption_at_589_nm_per_μm": 0, "efficiency_of_an_ideal_solar_cell_0.5_μm_thick_by_direct_absorption_percent": 0.7}, "ground_state": {"method": "r²SCAN+rVV10", "program": "dft", "energy_above_hull_meV_per_atom": 0, "magnetic_order": "none"}, "notes_on_the_results": {"notes": ["Every transition is moved up by 1.05 eV, which makes the least direct gap 3.43 eV, as in HSE06. That is also its band gap.", "The transition across r²SCAN+rVV10's least direct gap, at Γ, is weak: its Kane energy 2|p|²/m is 0.39 eV, as a mean over polarisations. The first transition at that point whose mean Kane energy is 1 eV or more lies 1.47 eV higher.", "Direct absorption that is under 1 per μm, but can still matter in a thick piece, begins at the least direct gap of 3.43 eV.", "Some polarisation reaches 1 per μm at 3.50 eV, and at 3.96 eV all of them do, a spread of 0.46 eV. The first polarisation lies nearly perpendicular to the ab plane and the last at 45° from a, 43° apart.", "Up to 10 eV, the mean ε₂, smoothed by 0.1 eV, has peaks of 2.7 at 4.9 eV and 6.1 at 8.5 eV.", "Spin–orbit coupling, which is left out, narrows the least direct gap by 0.07 eV, and may move the onsets by as much."]}, "run_times": {"this_property": ["HSE06 single point with band energies (12 atoms, 36 k-points, bands at 6 k-points): 30 s on 16 vCPUs (Intel Xeon).", "r²SCAN+rVV10 single point with independent-particle optics (12 atoms, 48 k-points, 139 bands, k·p interpolation between the k-points): 88 s on 4 vCPUs (Intel Xeon).", "r²SCAN+rVV10 single point with independent-particle optics (12 atoms, 48 k-points, 1 k-point for the optics, 23 empty bands): 47 s on 4 vCPUs (Intel Xeon).", "Together these used 17 vCPU-minutes."]}}